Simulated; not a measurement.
{"formula": "CaGe2O5", "space_group": "C2/c", "property": "point defect", "of": {"defect": "interstitial H"}, "method": {"name": "DD-RSH-CAM supercell at one k-point, with the atoms held where r²SCAN left them after a search in PBEsol, and corrected for its size", "program": "VASP 6.6.1, with our DFT code for the band gap and the permittivities, and pydefect 0.10.1 for the correction", "known_error": "Hydrogen's levels were 0.13 eV from measured ones on average in eight semiconductors, though in wide gaps it came out deep where a shallow state is also seen."}, "notes": ["Charges from +1 to −1 were calculated, in a supercell of 80 atoms whose images lie 9.8 Å apart. There, at one mean-value k-point, away from Γ, VASP relaxed eleven defect structures with PBEsol, and then, with r²SCAN, the best at each charge that the defect held. A relaxation stops, often at its first step in the second functional, once it is predicted to gain under 4 meV more in the first or 8 meV in the second, and that gain is counted. One that runs out of steps may have up to 50 meV left. The size correction (after Kumagai and Oba) uses a static permittivity of 10.7 to 12.2 by axis.", "Only its likeliest places were calculated, so a lower one may have been missed. Only the nearest neighbours are listed, so longer bonds may be left out.", "In our tests on nine oxides of Zn, Cd or main-group metals, DD-RSH-CAM's gap was always wider than the measured one, by 0.7 eV on average. So this gap may be too wide, and levels may lie nearer one edge or both than is given.", "The remaining notes are on the crystal's structure and ground state.", "A measured crystal that otherwise matches it is reported with a distortion to a lower symmetry, which the calculated one lacks.", "The gap in r²SCAN is typically 20 to 30% too narrow, by our tests."], "caution": "Some of these results are doubtful; see the notes after them.", "values": {"host_band_gap_eV": 6.37, "stable_charges": [1, -1], "transition_levels": [{"charges": "+1/-1", "above_valence_band_eV": 5.53, "below_conduction_band_eV": 0.84}]}, "structure": {"cell": {"a": 6.558, "b": 8.786, "c": 6.887, "beta": 113.21}, "sites": [["Ca", "4e", 0, 0.3291, 0.25], ["Ge", "4a", 0, 0, 0], ["Ge", "4e", 0, 0.685, 0.25], ["O", "4e", 0, 0.0689, 0.25], ["O", "8f", 0.1055, 0.202, 0.6017], ["O", "8f", 0.1934, 0.44, 0.9267]], "relaxed_in": "r²SCAN", "starting_structure": "a calculated one from the Materials Project"}, "ground_state": {"method": "r²SCAN", "program": "our DFT code", "energy_above_hull_meV_per_atom": 0, "magnetic_order": "none"}, "notes_on_the_results": {"notes": ["VASP then ran DD-RSH-CAM on three of the defect's structures and on the perfect cell, with the atoms held. Those are the states that were stable in r²SCAN or might become so, and the hybrid hasn't tested any other charge. The valence-band top is the perfect cell's highest level, moved by r²SCAN's step from its k-point to the true top, and the gap of 6.4 eV is DD-RSH-CAM's by our DFT code. DD-RSH-CAM's share of exact exchange falls from 100% at short range to 28% at long range, which is the inverse of the crystal's electronic permittivity, and is half way between at 0.3 Å.", "As the Fermi level rises through the gap, the defect's charge goes from +1 to −1. (+1/−1) lies 5.53 eV above the valence-band top and 0.84 eV below the conduction-band bottom. It takes more than one electron at once (negative U), and there the charge 0 lies 0.80 eV higher by a hydrogen-like estimate.", "Counting from the valence-band top, the study from r²SCAN's energies, in HSE06's gap of 4.6 eV, has (+1/−1) at 4.15 eV. That puts (+1/−1) 0.48 eV below HSE06's conduction-band bottom.", "At a charge of +1, it has 1 O at 0.99 Å. At a charge of −1, it has 1 Ge at 1.56 Å and 1 Ca at 2.17 Å.", "Another form of this crystal is 2 meV per atom lower, so this one may be unstable to a distortion that this supercell can't hold."]}, "run_times": {"this_property": ["Our DFT code, r²SCAN DFPT permittivity and Born charges with their ground state (16 atoms, 48 k-points, further k-points of its own for the field's response): 16 s on 16 vCPUs (AMD EPYC).", "Our DFT code, RPA@r²SCAN dielectric matrix at one q-point with its ground state (16 atoms, 3 k-points, 761 empty bands, 150 eV screening cutoff): 12 s on 16 vCPUs (Intel Xeon).", "Our DFT code, DD-RSH-CAM single point (16 atoms, 30 k-points): 35 s on 16 vCPUs (Intel Xeon).", "Our DFT code, DD-RSH-CAM's screened stand-in single point with band energies (16 atoms, 30 k-points, bands at 1 k-point): 47 s on 16 vCPUs (Intel Xeon).", "Our DFT code, r²SCAN single point (16 atoms, 48 k-points): 11 s on 4 vCPUs (Intel Xeon).", "Our DFT code, HSE06 single point with band energies (16 atoms, 30 k-points, bands at 1 k-point): 35 s on 16 vCPUs (Intel Xeon).", "Our DFT code, r²SCAN single point with band energies (16 atoms, 135 k-points, bands at 4 k-points): 22 s on 4 vCPUs (Intel Xeon).", "Our DFT code, r²SCAN DFPT Γ-point phonons, permittivity and Born charges with their ground state (16 atoms, 48 k-points, further k-points of its own for the field's response): 35 s on 16 vCPUs (AMD EPYC).", "pydefect, finite-size charge corrections, 20 runs: 1 to 3 s each on 4 vCPUs (AMD EPYC), summing to 43 s.", "Its runs, timed or not, include those on the perfect crystal, and the semilocal search for the defect's structures."]}}